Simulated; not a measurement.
{"formula": "MgZn3Se4", "space_group": "I-42m", "property": "point defect", "of": {"defect": "Se vacancy"}, "method": {"name": "r²SCAN supercell at one k-point, searched from several starting structures in PBEsol, corrected for its size, and set against HSE06's band edges", "program": "VASP 6.6.1, with our DFT code for the band edges and the permittivity, and pydefect 0.10.1 for the correction", "known_error": "Seven anion vacancies' levels were 0.6 eV from measured ones on average; formation energies were 0.5 eV off for Schottky and Frenkel pairs, nearly all in halides, and a like calculation of neutral oxygen vacancies was 0.8 eV off."}, "notes": ["The remaining notes are on the crystal's structure and ground state.", "The gap in r²SCAN is typically 20 to 30% too narrow, by our tests."], "caution": "Some of these results are doubtful; see the notes after them.", "values": {"host_band_gap_eV": 2.68, "stable_charges": [2, 0, -1], "transition_levels": [{"charges": "+2/0", "above_valence_band_eV": 1.57, "below_conduction_band_eV": 1.1}, {"charges": "0/-1", "above_valence_band_eV": 2.55, "below_conduction_band_eV": 0.13}], "formation_energy_with_fermi_level_at_valence_band_top_eV": {"+2": -0.77, "+1": 1.04, "0": 2.38, "-1": 4.94, "-2": 7.63}, "formation_energy_with_fermi_level_in_mid_gap_eV": 1.91, "growth_for_these_energies": {"favours_the_defect": "most", "chemical_potentials_from_elements_at_0_K_eV": {"Se": -1.7}, "in_equilibrium_with": ["the phases into which the crystal would decompose, in its place", "elemental Zn", "solid MgSe from the Materials Project"]}, "opposite_growth": {"chemical_potentials_from_elements_at_0_K_eV": {"Se": -0.03}, "in_equilibrium_with": ["the phases into which the crystal would decompose, in its place", "solid ZnSe from the Materials Project", "solid MgSe₂ from the Materials Project"], "adds_to_formation_energy_eV": 1.67}, "unpaired_electrons": {"+2": 0, "0": 0, "-1": 1}, "capture_of_a_carrier": {"charge_before": 0, "captures": "hole", "zero_phonon_line_eV": 1.34, "relaxation_energy_eV": 1.0, "mean_phonon_energy_meV": 16, "huang_rhys_factor": 61.0, "classical_barrier_to_nonradiative_capture_eV": 0.03, "emission_peak_if_radiative_eV": null, "emission_width_at_300_K_eV": null}}, "structure": {"cell": {"a": 5.739, "c": 11.464}, "sites": [["Mg", "2a", 0, 0, 0], ["Zn", "2b", 0, 0, 0.5], ["Zn", "4d", 0, 0.5, 0.25], ["Se", "8i", 0.2422, 0.2422, 0.3718]], "relaxed_in": "r²SCAN", "starting_structure": "a calculated one from the Alexandria database"}, "ground_state": {"method": "r²SCAN", "program": "our DFT code", "energy_above_hull_meV_per_atom": 11, "magnetic_order": "none"}, "notes_on_the_results": {"notes": ["Charges from +2 to −2 were calculated, in a supercell of 48 atoms whose images lie 10.7 Å apart. There, at one mean-value k-point, away from Γ, VASP relaxed 13 defect structures with PBEsol, and then, with r²SCAN, the best at each charge that the defect held. A relaxation stops, often at its first step in the second functional, once it is predicted to gain under 4 meV more in the first or 8 meV in the second, and that gain is counted. One that runs out of steps may have up to 50 meV left. The size correction (after Kumagai and Oba) uses a static permittivity of 8.7.", "Aligned by the mean electrostatic potential, HSE06's valence-band top lies 0.34 eV below r²SCAN's, and its conduction-band bottom 0.16 eV above r²SCAN's, whose gap is 2.18 eV with the supercell's settings. Unless it is said below, a deep level stays put while those edges move, so its depth changes by that edge's shift.", "The level (+2/0) takes more than one electron at once (negative U), and there the charge +1 lies 0.23 eV higher.", "At a charge of +2, its 3 nearest Zn (at first 2.46 Å away) move about 0.6 Å outwards, and its nearest Mg (at first 2.56 Å away) moves about 0.55 Å outwards. At a charge of 0, its 3 nearest Zn (at first 2.46 Å away) move by up to 0.1 Å outwards and 0.7 Å inwards, and its nearest Mg (at first 2.56 Å away) moves about 0.5 Å inwards. At a charge of −1, with one unpaired electron, its 3 nearest Zn (at first 2.46 Å away) move by 0.3 to 0.6 Å inwards, and its nearest Mg (at first 2.56 Å away) moves about 0.5 Å inwards.", "At a charge of −2 it or the atoms near it can rearrange, but the best such structure that was found misses being stable by 0.02 eV where it comes nearest: its 3 nearest Zn (at first 2.46 Å away) move about 0.55 Å inwards, and its nearest Mg (at first 2.56 Å away) moves about 0.45 Å inwards.", "These energies put the crystal 11 meV per atom above its competing phases of other formulas, which is within the functional's error, so it is taken as level with them, which narrows the chemical potentials' range or fixes them.", "At a charge of 0 the defect can capture a hole from the valence-band top, which frees 1.34 eV. The atoms then move, by 7.9 amu^½ Å in mass-weighted distance, and give 1.00 eV to phonons, so the emission peaks at 0.34 eV. Of that relaxation, 0.12 eV is the correction for the cell's size, mostly for the ions' polarisation beyond it. The motion and its forces are only those within the cell. By the forces that set off that motion, the phonons' mean energy is 16 meV, and so the Huang–Rhys factor is 61. That makes the band 0.30 eV wide at half its height in the cold, and 0.54 eV at 300 K. The two states' parabolas cross 0.03 eV up, which is the classical barrier to capture without light. Any error in HSE06's gap passes into these energies. This capture is at the level (+1/0), 1.34 eV above the valence-band top and 1.34 eV below the conduction-band bottom. That isn't among the levels above, since the state at a charge of +1 misses being stable by 0.23 eV where it comes nearest. In that state, with one unpaired electron and 41% of the atoms' spin on one Zn and one Mg, its 3 nearest Zn (at first 2.46 Å away) move by up to 0.5 Å outwards and 0.1 Å inwards, and its nearest Mg (at first 2.56 Å away) moves about 0.2 Å inwards. Stiff modes rule the phonons' mean energy, so the Huang–Rhys factor is a lower bound. By these energies so much of what the capture frees goes to phonons that it would hardly give light, so its peak and width are only for information. In our tests in GaN, this method's emission peaks were 0.15 to 0.9 eV too low.", "With the Fermi level less than 0.38 eV above the valence-band top its energy is below zero, so it would form until it had pushed the Fermi level back.", "The level (0/−1) lies inside r²SCAN's own conduction band, and would leave the gap if it moved with that edge to HSE06's. HSE06 often makes so wide a gap too narrow, by a few tenths of an eV or, in the widest, by over 2 eV, so levels may lie further from one edge or both than is given, and one just inside the true gap may be missed. The edges' error also passes into the formation energies of charged states, and of those with a shallow or localised carrier."]}, "run_times": {"this_property": ["Our DFT code, r²SCAN single point (8 atoms, 75 k-points): 8 s on 4 vCPUs (Intel Xeon 6975P-C).", "Our DFT code, HSE06 single point with band energies (8 atoms, 75 k-points, bands at 1 k-point): 45 s on 16 vCPUs (Intel Xeon).", "Our DFT code, r²SCAN single point with band energies (8 atoms, 5×5×5 k-mesh, bands at 4 k-points): 6 s on 4 vCPUs (Intel Xeon 6975P-C).", "Our DFT code, r²SCAN DFPT Γ-point phonons, permittivity and Born charges with their ground state (8 atoms, 75 k-points, further k-points of its own for the field's response): 2.3 min on 4 vCPUs (Intel Xeon Platinum 8488C).", "pydefect, finite-size charge corrections, 16 runs: 2 to 3 s each on 4 vCPUs, summing to 35 s.", "Its runs, timed or not, include those on the perfect crystal, and any on an element, but not those behind its hull of competing phases."]}}